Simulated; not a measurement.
{"formula": "Y3Ir8Zn", "space_group": "R3m", "property": "optical response and colour of a metal", "method": {"name": "r²SCAN", "program": "dft", "known_error": "In our tests on 21 metals, its reflectance near 633 nm missed the measured one by 4 percentage points in the median, but by 19 to 28 in copper, TiN and AuAl₂, and in an earlier test by 38 in VN."}, "notes": ["The spectrum is that of independent particles, without local fields or spin–orbit coupling. The free electrons' damping isn't calculated, but taken as 0.1 eV. The transitions between bands are smeared by 0.1 eV, and their lifetimes, which would smooth peaks and dips, are left out.", "A reflectance is a flat surface's at normal incidence, and the colour is that of its mirror reflection in daylight. They and ε are means over polarisations. The film is free-standing and has that mean ε, and the sunlight is AM1.5G. The sphere is far smaller than the wavelength, and a value for a range is a mean over photon energy.", "The lowest plasmon is taken as the first energy at which ε₁ rises through zero with an ε₂ under 2, or under 5 if that zero is sharp. The strongest peak of energy loss can lie far higher. Over 8 eV ε₁ often grazes zero, so the plasmon can be many eV wide, and another zero could have counted. Its energy hasn't been tested against measurement."], "values": {"unscreened_plasma_energy_of_free_electrons_eV": 2.75, "least_unscreened_plasma_energy_over_polarisations_eV": 2.67, "polarisation_of_plasmon_and_onset": "none, as they are those of the mean ε", "lowest_plasmon_eV": 14.43, "interband_onset_eV": null, "reflectance_percent": {"450 nm": 65, "550 nm": 70, "633 nm": 70, "650 nm": 69}, "permittivity_at_633_nm": {"ε1": -12, "ε2": 43}, "interband_ε2": {"0.5 eV": 94, "0.75 eV": 72, "1 eV": 54, "1.25 eV": 47, "1.5 eV": 40, "2 eV": 40, "3 eV": 13, "5 eV": 7.9}, "plasmonic_quality_−ε1/ε2_at_633_nm": 0.28, "colour_CIELAB": {"L*": 87, "a*": -1, "b*": 4, "C*": 4}, "sunlight_absorbed_by_an_opaque_piece_percent": 34, "daylight_through_a_10_nm_film_percent": 13, "width_of_hyperbolic_range_eV": 0.0, "absorption_of_a_small_sphere_in_water_um2_per_um3": {"400 to 700 nm": 12, "700 to 1350 nm": 3.1}, "mean_interband_ε2_from_800_to_2500_nm": 59}, "structure": {"cell": {"a": 5.294, "c": 25.846}, "sites": [["Y", "3a", 0, 0, 0], ["Y", "3a", 0, 0, 0.1287], ["Y", "3a", 0, 0, 0.5119], ["Ir", "3a", 0, 0, 0.3152], ["Ir", "3a", 0, 0, 0.8157], ["Ir", "9b", 0.1664, 0.8336, 0.3989], ["Ir", "9b", 0.1665, 0.8335, 0.9002], ["Zn", "3a", 0, 0, 0.6399]], "relaxed_in": "r²SCAN", "starting_structure": "a calculated one from the Alexandria database"}, "ground_state": {"method": "r²SCAN", "program": "dft", "energy_above_hull_meV_per_atom": 69, "magnetic_order": "none"}, "notes_on_the_results": {"notes": ["The free electrons' plasma energy is 2.75 eV (2.8 across c and 2.7 along c). The mean ε₁ first rises through zero at 0.40 eV, but with an ε₂ of 114 that is too damped to count as a plasmon. The lowest zero that is sharp, or has little loss, is the plasmon at 14.43 eV.", "The mean ε₂ of the transitions between bands is already over 1 at 0.3 eV, the lowest energy that is looked at, so no onset is given. A clear window, in which it stays under 1 just above the plasmon, is looked for only where the plasmon lies under 5 eV.", "The absorption of a small sphere of it in water has no strong, clear peak between 0.5 and 5 eV, but rises to 64 μm² per μm³ by 5 eV. The sphere's plasmon needs ε₁ near −3.5 and a small ε₂."]}, "run_times": {"this_property": ["r²SCAN single point with independent-particle optics (12 atoms, 256 k-points, 209 bands, k·p interpolation between the k-points): 2.5 min on 4 vCPUs (AMD EPYC)."]}}